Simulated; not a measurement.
{"formula": "ZnCrO3", "space_group": "C2/c", "property": "refractive index and optical absorption", "method": {"name": "r²SCAN+U by independent particles, moved to HSE06's gap, without excitons, local fields, phonons or spin–orbit coupling", "program": "dft", "known_error": "We have no test on magnets, and in our tests on 54 other crystals with direct gaps over 1.2 eV, it missed the refractive index measured below the gap by 3% on average."}, "notes": ["HSE06 can hold up moments and open a false gap in a compound that is really a metal, as many with one d electron or a mixed valence are.", "The onsets share the error of HSE06's gap. In our tests on 44 magnetic insulators of 3d metals, HSE06 missed the measured gap, mostly an edge of absorption, by 0.7 eV on average, and was usually too wide.", "Coordinates of k are in the reciprocal axes of the conventional cell.", "The remaining notes are on the crystal's structure and ground state.", "r²SCAN+U can choose the wrong magnetic order, or give one to a crystal that really has none."], "caution": "Some of these results are doubtful; see the notes after them.", "structure": {"cell": {"a": 9.694, "b": 8.497, "c": 5.152, "beta": 96.73}, "sites": [["Zn", "8f", 0.1969, 0.0963, 0.309], ["Cr", "4e", 0, 0.4031, 0.25], ["Cr", "4e", 0, 0.7696, 0.25], ["O", "8f", 0.1005, 0.415, 0.6093], ["O", "8f", 0.1032, 0.2602, 0.0982], ["O", "8f", 0.1291, 0.1007, 0.6488]], "relaxed_in": "r²SCAN+U (U = 1 eV on Cr)", "starting_structure": "a calculated one from the Alexandria database"}, "values": {"refractive_index_at_long_wavelengths": 2.41, "electronic_permittivity": 5.83, "refractive_index_at_589_nm": 3.31, "refractive_index_at_589_nm_by_polarisation": {"at 46° from c": 2.53, "along b": 3.46, "at 39° from a": 3.85}, "birefringence_at_long_wavelengths": 0.386, "birefringence_at_589_nm": 1.319, "abbe_number": null, "onset_of_direct_absorption_at_1_per_μm_eV": 1.79, "onset_above_band_gap_eV": 0.08, "onset_of_direct_absorption_at_10_per_μm_eV": 2.07, "direct_absorption_at_589_nm_per_μm": 18, "efficiency_of_an_ideal_solar_cell_0.5_μm_thick_by_direct_absorption_percent": 24.8}, "ground_state": {"method": "r²SCAN+U", "program": "dft", "energy_above_hull_meV_per_atom": 78, "magnetic_order": "ferromagnetic"}, "notes_on_the_results": {"notes": ["Every transition is moved up by 1.49 eV, which makes the least direct gap 1.77 eV, as in HSE06. The band gap in HSE06 is 1.72 eV, and without phonons nothing is absorbed between the two.", "The transition across r²SCAN+U's least direct gap, at a point near k = (0, 0.36, 0), is forbidden or nearly so: its Kane energy 2|p|²/m is under 0.01 eV. No transition at that point up to 3.0 eV higher has a mean Kane energy of 1 eV.", "Some polarisation reaches 1 per μm at 1.77 eV, and at 1.94 eV all of them do, a spread of 0.17 eV. The first polarisation lies at 35° from a and the last along b, 90° apart.", "Up to 9 eV, the mean ε₂, smoothed by 0.1 eV, has peaks of 4.6 at 2.2 eV, 2.4 at 2.7 eV, 2.8 at 3.9 eV and 6.6 at 7.2 eV.", "Light of 589 nm lies above the direct gap, so the index there is the real part of a complex one, which we haven't tested and which can change fast with the wavelength. The mean index doesn't rise from 656 nm to 486, where it is 2.84 and 2.57, so it has no Abbe number.", "Sunlight (AM1.5G) offers 22.0 mA/cm² above the band gap of 1.72 eV, of which a film 500 nm thick on a mirror, with no reflection at its front, absorbs 19.0 by direct transitions. With only the radiative loss of a perfect absorber with that gap, a film's efficiency would be 24.8%. That is as uncertain as the absorption near the edge.", "The shift exceeds the gap that it corrects, so the strength of the absorption near the edge is uncertain. Where that absorption is strong, the index is uncertain too, even at long wavelengths. In a magnet one shift for all transitions is crude, and those within an ion's own shell, which colour many such crystals, are missing.", "The remaining notes are on the crystal's structure and ground state.", "In our tests on oxides of tetravalent or pentavalent Cr, so narrow a gap in r²SCAN with a U was typically a quarter of HSE06's. So it may be several times too narrow, though the only one that we could set against measurement was too wide."]}, "run_times": {"this_property": ["HSE06 single point with band energies (20 atoms, 36 k-points, bands at 7 k-points, spin-polarised): 54 s on 16 vCPUs (AMD EPYC).", "r²SCAN+U single point with independent-particle optics (20 atoms, 256 k-points, 163 bands, k·p interpolation between the k-points, spin-polarised): 81 s on 16 vCPUs (AMD EPYC).", "r²SCAN+U single point with independent-particle optics (20 atoms, 256 k-points, 1 k-point for the optics, 43 empty bands, spin-polarised): 46 s on 16 vCPUs (AMD EPYC).", "Together these used 48 vCPU-minutes."]}}